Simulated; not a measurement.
{"formula": "HfFeCoSn", "space_group": "F-43m", "property": "magnetocrystalline anisotropy and orbital moments", "method": {"name": "r²SCAN with spin–orbit coupling, in the projected form, by second variation, summed by tetrahedra", "program": "dft", "known_error": "On 20 ferromagnetic metals in our tests, given their measured structures and orders, it had the measured easy direction for 16 and the anisotropy constant within a factor of two for 10, but another order can reverse its sign. r²SCAN has no unique form for spins that can tilt. On 60 random magnets with small cells, in the DFT code but with smearing, older PAW data and coarser k-meshes, the spin–orbit part in its multicollinear form, which we trust less, differed from the projected form's by a median of 21%, and had the other sign for 6. In the projected form, second variation came within 10% of self-consistent runs for 56 of the 58 of those that had both."}, "notes": ["With so heavy an element, second variation can be a third off a self-consistent result.", "The anisotropy is for 0 K, and includes the dipolar energy. We haven't tested the orbital moments against measurements.", "The remaining notes are on the crystal's structure and ground state.", "r²SCAN puts the magnetic metals Cr, Fe and Co too low in energy beside many of their compounds, so one that has been made can seem unstable, most of all where that element is among its competing phases.", "r²SCAN can give a metal moments that are too large, or that the real one lacks, and can choose the wrong order."], "caution": "The crystal's structure or ground state is in some doubt; see the notes after the results.", "structure": {"cell": {"a": 6.246}, "sites": [["Hf", "4a", 0, 0, 0], ["Fe", "4c", 0.25, 0.25, 0.25], ["Co", "4d", 0.75, 0.75, 0.75], ["Sn", "4b", 0.5, 0.5, 0.5]], "relaxed_in": "r²SCAN", "starting_structure": "a calculated one from the Open Quantum Materials Database"}, "values": {"anisotropy_constant_MJ_per_m3": 0.04, "anisotropy_energy_meV_per_magnetic_atom": 0.0076, "easy_axis": "c", "direction_is_clear_of_the_k_point_error": true, "orbital_moments_μB": {"spins along c": {"Fe": 0.046, "Co": 0.07}, "spins along a": {"Fe": 0.045, "Co": 0.067}}}, "ground_state": {"method": "r²SCAN", "program": "dft", "energy_above_hull_meV_per_atom": 76, "magnetic_order": "antiferromagnetic"}, "notes_on_the_results": {"notes": ["In the calculated order, spins are opposed in 1/3 of the Co–Fe pairs at 3.12 Å and in 2/3 of the Co–Co pairs at 4.42 Å. The real crystal's pattern can be another.", "Spin–orbit coupling is added to the collinear state by second variation. In r²SCAN the spin moments within atomic spheres are Fe ±1.75, Co ±1.31 μB. The magnetic atoms are taken to be those of Fe and Co.", "The easy axis is c. Spins at right angles to it, along a, cost 0.0076 meV per magnetic atom more, so K = 0.040 MJ/m³, to within about 0.017 from the k-points and how they are summed. The order has less symmetry than the crystal, and this is for the domain whose spins are reversed by the shortest step along [011] and kept by that along [110].", "In meV per magnetic atom, the energy along a less that along c is made of +0.0351 from spin–orbit coupling in second variation with smearing, −0.0047 from removing the smearing and −0.0228 from the dipolar fields between the atoms (without a sample's shape). Half the change in each element's spin–orbit energy is Hf +0.0299, Fe −0.0283, Co −0.0181, Sn +0.0555. That splits what two elements cause together equally between them, and would add up to the first part if second order were exact.", "Orbital moments are means over a site's atoms, projected on orthogonalised (Löwdin) atomic orbitals, in second variation, and positive where parallel to the atom's spin.", "The dipolar part is summed over the spin density of the run without spin–orbit coupling. It leaves out each atom's field on itself, taking an atom to be all the points that lie nearest to it. With touching spheres as the atoms, it would be −0.0212 meV per magnetic atom, in place of −0.0228.", "In its projected form, r²SCAN sees the spin density only along the direction that is being tested, so a tilt of the spins away from that direction has no exchange field.", "The finest k-mesh has 3,456 points. The directions' energies are summed on it by tetrahedra, which have no smearing but converge more slowly with the k-mesh. The density, the spin and orbital moments and the elements' shares have a Gaussian smearing of 0.1 eV. The PAW data and the cutoff, of 561 eV, are the defaults of the DFT code.", "The remaining notes are on the crystal's structure and ground state.", "In its magnetic order, a distortion strains the crystal by up to 2.1%, which is averaged out in the structure that is given."]}, "run_times": {"this_property": ["r²SCAN single point (8 atoms, 432 k-points, spin-polarised): 73 s on 4 vCPUs (Intel Xeon).", "NumPy and SciPy, dipolar sum over the spin density: 7 s on 4 vCPUs (Intel Xeon).", "r²SCAN single point with force-theorem magnetic anisotropy, continued from the converged state (8 atoms, 432 k-points, 3,456-point k-mesh for the non-self-consistent bands, spin-polarised): 11 min on 4 vCPUs (Intel Xeon).", "Together these used 48 vCPU-minutes."]}}